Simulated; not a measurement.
{"formula": "MnCr2S4", "space_group": "Fd-3m", "property": "relaxed structure and ground state", "method": {"name": "MS2", "program": "VASP 6.6.1", "in_general": "The crystal is relaxed with density functional theory in VASP, a plane-wave PAW code, using MS2, a meta-GGA functional, with spin. DFT starts from a learned potential's guess (PET-MAD or PET-OMat) where that lies near the starting structure, and from the starting structure too where the guess goes far. A few collinear magnetic orders are tried wherever a moment survives, and the relaxation keeps the starting symmetry unless such an order lowers it. All this is at 0 K, for perfectly ordered crystals, without zero-point energy, spin–orbit coupling, a Hubbard U or long-range dispersion forces. VASP gives the energies, forces and stresses, and our own optimiser moves the atoms and the cell, with the stress corrected for the finite cutoff. In our tests, runs on one structure settled in states up to 0.17 eV per atom apart, and volumes were up to 8% too small."}, "values": {"volume_Å3_per_atom": 18.28, "density_g_per_cm3": 3.73, "formation_energy_eV_per_atom": -0.996, "band_gap_eV": 0.89, "least_direct_gap_eV": 0.89, "magnetic_order": "ferrimagnetic", "net_spin_moment_μB_per_formula_unit": 1.0, "largest_atomic_spin_moment_μB": 4.06}, "structure": {"origin_choice": 2, "cell": {"a": 10.078}, "sites": [["Mn", "8a", 0.125, 0.125, 0.125], ["Cr", "16d", 0.5, 0.5, 0.5], ["S", "32e", 0.2613, 0.2613, 0.2613]], "relaxed_in": "MS2", "starting_structure": "a measured one from the Crystallography Open Database", "before_relaxation": {"space_group": "Fd-3m", "origin_choice": 2, "cell": {"a": 10.11}, "sites": [["Mn", "8a", 0.125, 0.125, 0.125], ["Cr", "16d", 0.5, 0.5, 0.5], ["S", "32e", 0.2613, 0.2613, 0.2613]]}}, "measured": ["Measured at an unlisted temperature: a = 10.110 Å (Raccah et al., Journal of Applied Physics, 1966; COD 9012044). The relaxed volume is 0.9% smaller. In the measured cell, the relaxed fractional coordinates put every atom within 0.01 Å of its measured place."], "notes_on_the_results": {"notes": ["Relaxed MnCr₂S₄: space group Fd-3m, 14 atoms in the primitive cell, 18.28 Å³ per atom, 3.73 g/cm³", "Neighbours: Mn has 4 S at 2.38 Å [MnS₄ tetrahedron]. Cr has 6 S at 2.41 Å [CrS₆ octahedron, angles 84 to 96°]. S has 1 Mn at 2.38 Å and 3 Cr at 2.41 Å. The shortest Cr–Cr distance is 3.56 Å.", "Formation energy: −0.996 eV per atom, from antiferromagnetic distorted δ-Mn (space group I4/mmm, not its usual form), antiferromagnetic bcc Cr (space group Im-3m) and orthorhombic S₈ (space group Fddd).", "Magnetism: ferrimagnetic, with a net moment of 1.00 μB per formula unit (μ₀M = 0.091 T). Spins are parallel out to 3.56 Å, and opposed in all of the Cr–Mn pairs at 4.18 Å and in none of the Mn–Mn pairs at 4.36 Å. The moments within atomic spheres, whose radii are about 0.4 of each atom's shortest bond and so grow with it, are Mn −4.06, Cr 2.58, S −0.04 μB.", "This is the lowest state found from eight collinear starts. On the structure relaxed from parallel spins, rougher runs with fewer k-points give the states these energies in meV per Mn or Cr atom, by the share of pairs that are opposed: this order (none of Cr–Cr at 3.58 Å and all of Cr–Mn at 4.20 Å), −27; none of Cr–Cr at 3.58 Å and half of Cr–Mn at 4.20 Å, −18.1; half of Cr–Cr at 3.58 Å and 3/4 of Cr–Mn at 4.20 Å, −11.7; parallel, 0. With each relaxed and with the full k-points, this state lies 29 meV per Mn or Cr atom below parallel spins. The list leaves out further states, from −9.2 up.", "Band gap (MS2): 0.89 eV, direct, at Γ. Both edges belong to the minority spin."]}, "run_times": {"this_calculation": ["VASP, MS2 single point, 9 runs (14 atoms, spin-polarised, light settings): from 5.2 min (3×3×3 k-mesh) to 11 min (4×4×4 k-mesh) on 4 vCPUs (AMD EPYC), summing to 73 min.", "VASP, MS2 single point, 3 runs (14 atoms, spin-polarised): from 6.5 min to 15 min (both of those: 5×5×5 k-mesh) on 16 vCPUs (AMD EPYC), summing to 32 min.", "The learned potential PET-OMat, finite-difference Hessian to precondition DFT's relaxation, 2 runs (14 atoms): 9 to 14 s each on 4 vCPUs (AMD EPYC).", "VASP, MS2 relaxation, 2 runs (14 atoms, 4×4×4 k-mesh, spin-polarised): 17 min (3 steps) and 22 min (4 steps) on 16 vCPUs (AMD EPYC).", "VASP, MS2 single point with band energies (14 atoms, 5×5×5 k-mesh, bands at 36 k-points, spin-polarised): 15 min on 16 vCPUs (AMD EPYC).", "Together these used 28 vCPU-hours."]}}